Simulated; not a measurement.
{"formula": "HfTiO4", "space_group": "P2_12_12", "property": "electronic permittivity and Born charges", "method": {"name": "HSE06 perturbation theory, with the ions held, on the structure from r²SCAN", "program": "dft", "known_error": "In our tests of HSE06 on 19 crystals without moments, the electronic permittivity was typically 2% from the measured one, and at worst 35% too low."}, "notes": ["The indices and the reflectance, at normal incidence, hold well below the gap and above the vibrations, and the polarisability is by Clausius and Mossotti's relation. A single permittivity is a mean over directions, and the single index and the reflectance follow from the mean electronic permittivity. The principal indices are listed lowest first, and the birefringence is their spread.", "Tensors have x along a and y in the plane of a and b, and a Born tensor is that of the atom at its site's listed position, with a row for each direction of the field. An element's sites are numbered in the structure's order.", "The structure's stability wasn't tested in HSE06.", "The values leave out spin–orbit coupling.", "The remaining notes are on the crystal's structure and ground state.", "In a wide-gap oxide of Ti, V, Nb, Ta, Mo or W, the gap in r²SCAN is typically 0 to 15% below the measured edge of absorption, by our tests."], "values": {"electronic_permittivity": 5.0, "refractive_index": 2.24, "principal_refractive_indices": [2.169, 2.268, 2.27], "birefringence": 0.1, "reflectance_below_the_gap": 0.146, "electronic_polarisability_Å3_per_formula_unit": 9.2, "electronic_permittivity_tensor": [[5.15, 0, 0], [0, 5.14, 0], [0, 0, 4.71]], "born_charges_e": [{"site": "Hf", "mean": 5.55, "tensor": [[5.46, -0.62, 0], [0.13, 5.59, 0], [0, 0, 5.61]]}, {"site": "Ti", "mean": 5.9, "tensor": [[6.32, -0.17, 0], [-0.49, 6.34, 0], [0, 0, 5.04]]}, {"site": "O1", "mean": -2.8, "tensor": [[-2.72, -0.83, 1.14], [-0.73, -2.87, -0.3], [1.15, -0.09, -2.81]]}, {"site": "O2", "mean": -2.93, "tensor": [[-3.17, -1.32, -1.28], [-1.31, -3.1, -0.19], [-1.13, -0.18, -2.51]]}]}, "measured": ["Measured on HfTiO4 (orthorhombic, Pbcn): refractive index 2.2 (film, at 550 nm, annealed, XPS Hf:Ti 0.38:0.62)."], "structure": {"cell": {"a": 4.707, "b": 5.083, "c": 5.635}, "sites": [["Hf", "2a", 0, 0, 0.0805], ["Ti", "2b", 0, 0.5, 0.4276], ["O", "4c", 0.2192, 0.3393, 0.147], ["O", "4c", 0.2358, 0.8246, 0.3748]], "relaxed_in": "r²SCAN", "starting_structure": "a calculated one from the Materials Project"}, "ground_state": {"method": "r²SCAN", "program": "dft", "energy_above_hull_meV_per_atom": 44, "magnetic_order": "none"}, "notes_on_the_results": {"notes": ["The remaining notes are on the crystal's structure and ground state.", "Another structure of this formula, one from the Materials Project in space group P1, lies 15 meV per atom below the crystal."]}, "run_times": {"this_property": ["HSE06 single point (12 atoms, 3×3×3 k-mesh): 11 s on 16 vCPUs (AMD EPYC).", "HSE06 DFPT permittivity and Born charges with their ground state (12 atoms, 3×3×3 k-mesh, 6×6×6 k-mesh for the field's response in a reduced basis, 3×3×3 k-mesh for the exact exchange in that response): 21 min on 16 vCPUs (AMD EPYC).", "Together these used 5.8 vCPU-hours."]}}